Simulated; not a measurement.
{"formula": "Cr2Mn2Fe2GeSi", "space_group": "P-4m2", "property": "magnetic moments under pressure", "method": {"name": "r²SCAN, from cells of slightly less and more volume with the shape and atoms relaxed, at 0 K", "program": "dft", "known_error": "In our tests of r²SCAN on three strongly magnetic metals, the net moment's fall with pressure was within 12% of the measured one in two of them, but three times too small in YFe₂, and in 29 crystals whose d ln m/d ln V was 1 or more, another meta-GGA found no magnetic order in half, and typically differed by a factor of two in the rest."}, "notes": ["r²SCAN can give V, Cr or Mn moments that are too large, or that the real metal lacks, and may then make it far too soft. In one test, on ten metals in which a third or more of the atoms were of those elements and had at least 1 μB, three bulk moduli were 24 to 43% below the measured ones, and the rest within 18%.", "The remaining notes are on the crystal's structure and ground state.", "r²SCAN puts the magnetic metals Cr, Fe and Co too low in energy beside many of their compounds, so one that has been made can seem unstable, most of all where that element is among its competing phases.", "r²SCAN can give a metal moments that are too large, or that the real one lacks, and can choose the wrong order."], "caution": "The crystal's structure or ground state is in some doubt; see the notes after the results.", "structure": {"cell": {"a": 3.733, "c": 7.456}, "sites": [["Cr", "1a", 0, 0, 0], ["Cr", "1c", 0.5, 0.5, 0.5], ["Mn", "2g", 0, 0.5, 0.2562], ["Fe", "2g", 0, 0.5, 0.7408], ["Ge", "1b", 0.5, 0.5, 0], ["Si", "1d", 0, 0, 0.5]], "relaxed_in": "r²SCAN", "starting_structure": "a calculated one from the Open Quantum Materials Database"}, "values": {"log_moment_slope_with_log_volume": 1.12, "hydrostatic_bulk_modulus_GPa": 107}, "ground_state": {"method": "r²SCAN", "program": "dft", "energy_above_hull_meV_per_atom": 112, "magnetic_order": "ferrimagnetic"}, "notes_on_the_results": {"notes": ["With 2% less and more volume (steps of 0.02 in ln V), and the shape and atoms relaxed, in the same magnetic order, the pressure changes by +2.18 and −2.09 GPa, which is a bulk modulus of 107 GPa. Each 1% of volume changes a by 0.36% and c by 0.27%.", "The integral of the spin density's size, which is 2.38 μB per atom, changes by −2.36% when squeezed and by +2.12% when stretched, so d ln m/d ln V is 1.12. The net moment changes by −0.050 and +0.033 μB per formula unit.", "The remaining notes are on the crystal's structure and ground state.", "The crystal's relaxation moved far from the starting structure."]}, "run_times": {"this_property": ["r²SCAN relaxation in a fixed cell, 5 runs (8 atoms, 968 k-points, spin-polarised): from 15 s (1 step) to 30 s (3 steps) on 16 vCPUs (AMD EPYC), summing to 1.9 min."]}}